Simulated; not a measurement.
{"formula": "K5AuO2", "space_group": "Cmcm", "property": "relaxed structure and formation energy", "method": {"name": "r²SCAN+rVV10", "program": "our DFT code"}, "notes": ["The values with spin–orbit coupling rest on a further run, with no atom moved. All the others leave it out. In our tests on six compounds, our DFT code and VASP differed by 0.01 eV per atom on average in the coupling's effect on the formation energy.", "The hull is built from a list of measured and predicted phases of these elements, in the same method. Most of those were relaxed by a learned potential and then loosely by DFT, which in a few left the potential's cell as it was.", "In our tests the cohesive energies of 22 transition metals missed by 0.4 eV per atom on average, and a compound carries its elements' errors in proportion.", "A label such as K1 counts that element's sites, in the structure's order.", "The formation energy is relative to bcc K, fcc Au and O₂ molecules.", "Our list of phases has no other structure of this formula, so none was compared."], "caution": "Some of these results are doubtful; see the notes after them.", "structure": {"cell": {"a": 5.336, "b": 12.463, "c": 13.362}, "sites": [["K", "4c", 0, 0.1952, 0.25], ["K", "8f", 0, 0.0493, 0.6098], ["K", "8f", 0, 0.331, 0.5312], ["Au", "4c", 0, 0.4765, 0.25], ["O", "8f", 0, 0.1456, 0.0598]], "relaxed_in": "r²SCAN+rVV10", "before_relaxation": {"source": "a calculated one from the Alexandria database", "space_group": "Cmcm", "cell": {"a": 5.415, "b": 13.35, "c": 13.625}, "sites": [["K", "4c", 0, 0.1888, 0.25], ["K", "8f", 0, 0.0432, 0.6071], ["K", "8f", 0, 0.3236, 0.5286], ["Au", "4c", 0, 0.4493, 0.25], ["O", "8f", 0, 0.1437, 0.0579]]}}, "values": {"formation_energy_eV_per_atom": -0.894, "energy_above_hull_meV_per_atom": 85, "cohesive_energy_eV_per_atom": 2.66, "band_gap_eV": 1.01, "gap_is_direct": false, "least_direct_gap_eV": 1.02, "density_g_per_cm3": 3.17, "volume_Å3_per_atom": 27.77, "magnetic_order": "none", "formation_energy_with_spin_orbit_eV_per_atom": -0.877, "band_gap_with_spin_orbit_eV": 0.97, "least_direct_gap_with_spin_orbit_eV": 0.99, "dimensions_of_bonding": 3, "is_polar": false, "nearest_neighbours_Å": {"K–O": 2.52, "K–Au": 3.28}, "neighbours": {"K1": "2 O at 2.62 Å (153° apart), 3 Au (1 at 3.51 and 2 at 3.81 Å) and 2 K at 3.58 Å", "K2": "2 O at 2.52 and 2.56 Å (103° apart), 1 K at 3.18 Å and 2 Au at 3.28 Å", "K3": "3 O (1 at 2.61 and 2 at 2.71 Å), 5 K (2 at 3.45, 2 at 3.59 and 1 at 3.66 Å) and 1 Au at 3.78 Å", "Au": "9 K at 3.28 to 3.81 Å", "O": "6 K at 2.52 to 2.71 Å [OK₆ octahedron, angles 77 to 104°]"}, "lowest_mixture_of_other_formulas": [{"formula": "K2O", "space_group": "Fm-3m", "share_of_atoms": 0.75, "formation_energy_eV_per_atom": -1.214, "structure_is_from": "the Materials Project"}, {"formula": "K3Au2", "space_group": "C2/c", "share_of_atoms": 0.125, "formation_energy_eV_per_atom": -0.233, "structure_is_from": "our own calculations"}, {"formula": "K2Au3", "space_group": "Immm", "share_of_atoms": 0.125, "formation_energy_eV_per_atom": -0.31, "structure_is_from": "the Materials Project"}], "energy_above_that_mixture_meV_per_atom": 85}, "notes_on_the_results": {"notes": ["DFT reaches this structure both by itself and after a learned potential has taken the relaxation's first steps. No distortion of lower symmetry was looked for, except any that an order of spins or orbitals brings, so the crystal may be unstable against one.", "No moments survive from a start with parallel spins.", "The band gap is indirect, from a point near k = (0.21, 0, 0) to the zone-boundary point k = (0, 1, 0). The least direct gap lies at the zone-boundary point k = (0, 1, 0). Here k is in the reciprocal axes of the conventional cell.", "In our tests on compounds of Rh, Ir, Pd, Pt or Au with oxygen or a halogen, so narrow a gap in r²SCAN+rVV10 was typically 45 to 65% narrower than HSE06's, which may itself be too wide."], "on_the_method": {"known_error": "On compounds with a large volume per atom in our tests, it missed measured formation enthalpies by 0.06 eV per atom and volumes by 1.7% on average. Its competing phases and elements may have used any of our builds. Put on one zero, their energies agreed within 0.13 meV per atom in nine of ten, but about one magnetic run in fifty ended in another state."}}, "run_times": {"relaxation_and_ground_state": ["The learned potential PET-MAD, first guess at the structure, which DFT may not use (16 atoms): 24 s on 4 vCPUs (Intel Xeon).", "Our DFT code, r²SCAN+rVV10 single point, 4 runs (16 atoms): from 16 s (16 k-points) to 33 s (80 k-points) on 4 vCPUs (Intel Xeon), summing to 99 s.", "Our DFT code, r²SCAN+rVV10 relaxation (16 atoms, 24 k-points, 5 steps): 10 s on 16 vCPUs (Intel Xeon).", "Our DFT code, r²SCAN+rVV10 relaxation, 2 runs (16 atoms): 18 s (16 k-points, 2 steps) and 28 s (12 k-points, 6 steps) on 4 vCPUs (Intel Xeon).", "Our DFT code, r²SCAN+rVV10 single point with band energies (16 atoms, 24 k-points, bands at 55 k-points): 14 s on 16 vCPUs (Intel Xeon).", "Our DFT code, r²SCAN+rVV10 single point with band energies (16 atoms, 24 k-points, bands at 15 k-points): 24 s on 4 vCPUs (Intel Xeon).", "Our DFT code, r²SCAN+rVV10+SOC single point with band energies (16 atoms, 16 k-points, bands at 10 k-points): 71 s on 16 vCPUs (Intel Xeon).", "Together these used 38 vCPU-minutes."]}}